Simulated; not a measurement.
{"formula": "CsTl2PuI6", "space_group": "P1", "property": "band gap", "method": {"name": "HSE06, without phonons or spin–orbit coupling", "program": "dft", "known_error": "We have no test on such magnets, and in our tests on four magnetic dioxides of actinides HSE06 missed the measured gap by 0.3 eV on average."}, "notes": ["The least direct gap is taken within one spin.", "Spin–orbit coupling, which is left out, splits a partly filled f shell, and may change this gap markedly.", "Coordinates of k are in the reciprocal axes of the conventional cell.", "The remaining notes are on the crystal's structure and ground state.", "A partly filled 5f shell has several states in r²SCAN, and a calculation can end in one that is up to 0.1 eV per atom above the lowest, with another gap and another ranking of the magnetic orders. An order of the 5f electrons can distort a crystal far more here than it really does: in our tests it strained a cubic one by 3.5%.", "r²SCAN puts the filled 5f levels of plutonium too high and the empty ones too low, so the real gap may be much wider than r²SCAN's, as it was by 1.5 to 2 eV in our tests of three dioxides.", "r²SCAN+rVV10 can choose the wrong magnetic order, or give one to a crystal that really has none."], "caution": "The crystal's structure or ground state is in some doubt; see the notes after the results.", "values": {"band_gap_eV": 2.49, "gap_type": "between opposite spins", "valence_top_at": "Γ", "conduction_bottom_at": "zone-boundary point k = (0.5, 0, −0.5)", "least_direct_gap_eV": 2.51, "least_direct_gap_at": "Γ", "band_gap_with_spin_orbit_eV": null}, "structure": {"cell": {"a": 8.71, "b": 8.97, "c": 12.502, "alpha": 93.29, "beta": 90.82, "gamma": 90.27}, "sites": [["Cs", "1a", 0, 0, 0], ["Cs", "1a", 0.4822, 0.5175, 0.5015], ["Tl", "1a", 0.4877, 0.9144, 0.3027], ["Tl", "1a", 0.4999, 0.9585, 0.7784], ["Tl", "1a", 0.9842, 0.466, 0.2783], ["Tl", "1a", 0.9918, 0.4013, 0.8079], ["Pu", "1a", 0.4934, 0.5595, 0.9761], ["Pu", "1a", 0.9909, 0.0689, 0.4765], ["I", "1a", 0.0787, 0.3997, 0.5445], ["I", "1a", 0.1659, 0.1227, 0.2664], ["I", "1a", 0.2239, 0.7053, 0.8514], ["I", "1a", 0.2868, 0.9055, 0.5423], ["I", "1a", 0.3299, 0.2586, 0.9147], ["I", "1a", 0.3556, 0.5625, 0.2031], ["I", "1a", 0.595, 0.8858, 0.042], ["I", "1a", 0.6736, 0.6072, 0.7666], ["I", "1a", 0.713, 0.2171, 0.3644], ["I", "1a", 0.7805, 0.3806, 0.0437], ["I", "1a", 0.8197, 0.7706, 0.4149], ["I", "1a", 0.8688, 0.0517, 0.7067]], "relaxed_in": "r²SCAN+rVV10", "starting_structure": "a calculated one from the Alexandria database"}, "ground_state": {"method": "r²SCAN+rVV10", "program": "dft", "energy_above_hull_meV_per_atom": 53, "band_gap_eV": 1.03, "band_gap_with_spin_orbit_eV": 0.84, "magnetic_order": "ferrimagnetic", "kind_of_order_is_decided_in_this_method": false}, "notes_on_the_results": {"notes": ["The valence top is in the spin of the positive moments, and the conduction bottom in the other.", "HSE06 with spin–orbit coupling isn't set up here for magnets. The change that the coupling makes in r²SCAN+rVV10 would leave a gap of 2.30 eV, but what it does to this partly filled shell there needn't hold in HSE06.", "The remaining notes are on the crystal's structure and ground state.", "The crystal's relaxation began in space group R3 with 10 atoms in the primitive cell, and didn't keep that symmetry.", "The ground state's moments on plutonium are the spins alone, without the orbital moments that spin–orbit coupling brings. The real moments on plutonium, and their order, may be quite different, or they may vanish.", "Its opposed Pu moments are equal, as in an antiferromagnet, and it counts as ferrimagnetic only because no symmetry relates their sites.", "The ground state's band edges weren't searched for again with spin–orbit coupling, so its gap with that may be too wide."]}, "run_times": {"this_property": ["HSE06 single point with band energies, 2 runs (20 atoms, 4 k-points, bands at 7 k-points, spin-polarised): 41 to 76 min each on 32 vCPUs (Intel Xeon).", "PBEsol+U single point (20 atoms, 4 k-points, spin-polarised): 5.8 min on 16 vCPUs (Intel Xeon).", "PBEsol+U single point (20 atoms, 4 k-points, spin-polarised): 74 s on 4 vCPUs (Intel Xeon).", "PBEsol+U search for the lowest filling of the orbitals (20 atoms, 4 k-points, spin-polarised, light settings): 22 min on 4 vCPUs (Intel Xeon).", "Together these used 65 vCPU-hours."]}}